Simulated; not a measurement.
{"formula": "BaV2O5(SeO3)", "space_group": "Pnma", "property": "the gap in a hybrid made for molecules, with unscreened exchange at long range", "method": {"name": "a long-range corrected hybrid, starting from the crystal as relaxed in r²SCAN", "program": "dft", "settings": {"hybrid": "LC-wPBE"}, "run_in": "LC-ωPBE", "as_run": ["The DFT code calculated the crystal as relaxed in r²SCAN, with no atom moved, in LC-ωPBE, which has no exact exchange at short range and 100% at long range, on PBE."], "in_general": "CAM-B3LYP (Yanai et al., 2004) and LC-ωPBE (Vydrov and Scuseria, 2006) lack a crystal's screening. Spin–orbit coupling and zero-point motion are left out. Allowing for those, in our tests CAM-B3LYP's gaps were 1 to 3 eV too wide in semiconductors and main-group oxides, and LC-ωPBE's 4 to 5, reaching 5 and 7 with partly filled d shells. CAM-B3LYP was within about 1 eV in alkali halides and alkaline-earth fluorides. The DFT code gives the levels and the moments. Our own scripts find the band edges, taking levels between the k-mesh's points from a like hybrid of shorter range."}, "notes": ["The DFT code calculated the crystal as relaxed in r²SCAN, with no atom moved, in LC-ωPBE, which has no exact exchange at short range and 100% at long range, on PBE."], "structure": {"cell": {"a": 14.051, "b": 5.366, "c": 9.02}, "sites": [["Ba", "4c", 0.0784, 0.25, 0.199], ["V", "4c", 0.2868, 0.25, 0.4404], ["V", "4c", 0.3391, 0.25, 0.0313], ["Se", "4c", 0.1021, 0.25, 0.7798], ["O", "4c", 0.2754, 0.25, 0.1878], ["O", "4c", 0.3043, 0.25, 0.614], ["O", "4c", 0.451, 0.25, 0.079], ["O", "4c", 0.4851, 0.25, 0.7373], ["O", "8d", 0.112, 0.0041, 0.9061], ["O", "8d", 0.1932, 0.0133, 0.4226]], "relaxed_in": "r²SCAN", "starting_structure": "a measured one from the Crystallography Open Database"}, "values": {"band_gap_by_LC-ωPBE_in_eV": 8.67}, "notes_on_the_results": {"notes": ["Band gap (LC-ωPBE): 8.67 eV, indirect, from the zone-boundary point k = (0, 0.5, 0.5) to Γ. The least direct gap is 8.72 eV, at Γ. r²SCAN's own gap is 2.13 eV, and its least direct gap is 2.20 eV. Here k is in the reciprocal axes of the conventional cell."]}, "run_times": {"this_calculation": ["LC-ωPBE single point (48 atoms, 20 k-points): 3.8 min on 32 vCPUs (AMD EPYC).", "The DFT code, double-range-separated hybrid single point with band energies (48 atoms, 20 k-points, bands at 6 k-points): 6.2 min on 32 vCPUs (AMD EPYC).", "Together these used 5.4 vCPU-hours."]}}